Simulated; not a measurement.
{"formula": "Sc5Ir6Ga", "space_group": "Immm", "property": "Mössbauer parameters", "of": {"nucleus": "193Ir"}, "method": {"name": "r²SCAN", "program": "dft", "known_error": "These runs use's own PAW data, which differ from the ground state's."}, "notes": ["Spin–orbit coupling is left out, which can move the gradients at and beside Ir. In our tests it moved some heavy elements' by next to nothing, and Bi's in Bi₂Se₃ by over half.", "Where the asymmetry is near 1, the signs and Vzz's axis say little."], "structure": {"cell": {"a": 4.493, "b": 6.356, "c": 13.481}, "sites": [["Sc", "2a", 0, 0, 0], ["Sc", "4i", 0, 0, 0.337], ["Sc", "4j", 0.5, 0, 0.1674], ["Ir", "4h", 0, 0.2477, 0.5], ["Ir", "8l", 0, 0.2519, 0.1652], ["Ga", "2d", 0.5, 0, 0.5]], "relaxed_in": "r²SCAN", "starting_structure": "a calculated one from the Alexandria database"}, "values": {"sites": {"Ir1": {"isomer_shift_mm_per_s": 0.33, "quadrupole_splitting_mm_per_s": -0.79, "Vzz_1e21_V_per_m2": -4.62, "asymmetry": 0.83, "Vzz_axis": "along a"}, "Ir2": {"isomer_shift_mm_per_s": 0.73, "quadrupole_splitting_mm_per_s": -0.63, "Vzz_1e21_V_per_m2": -4.02, "asymmetry": 0.21, "Vzz_axis": "along its bonds to Ga and Sc"}}, "mean_isomer_shift_mm_per_s": 0.6}, "ground_state": {"method": "r²SCAN", "program": "dft", "energy_above_hull_meV_per_atom": 15, "magnetic_order": "none"}, "notes_on_the_results": {"notes": ["The parameters are for atoms at rest. Velocities are for the γ ray of 73 keV. The splitting has the sign of eQVzz, for the ground level's tabulated quadrupole moment Q of +751 mb (Stone, IAEA, INDC(NDS)-0833, 2021). A site's number counts its element's sites in the structure's order.", "By Löwdin's projections in the DFT code, Ir1's d orbitals hold 8.11 electrons, and dxy + dx²−y² − (dxz + dyz)/2 − dz² is 0.00, with z along the axis of Vzz; Ir2's d orbitals hold 8.10 electrons, and dxy + dx²−y² − (dxz + dyz)/2 − dz² is +0.01, with z along the axis of Vzz. These counts move charge from anions to cations, so they compare only between sites with like neighbours, and to about 0.03 electron. A positive imbalance makes Vzz more positive, but uneven p orbitals, which aren't counted, often outweigh it.", "The isomer shift is against Ir metal, from the density at the nucleus by a straight line that is fitted to the measured shifts of 7 sites. So few sites make the known error itself unsure, and five of them are complex ions, which we calculated in salts of our own choice."]}, "run_times": {"this_property": ["r²SCAN single point with electric field gradients (12 atoms, 960 k-points): 1.7 min on 4 vCPUs (Intel Xeon).", "r²SCAN single point with electric field gradients on a coarser k-mesh as a check (12 atoms, 480 k-points): 98 s on 4 vCPUs (Intel Xeon).", "r²SCAN single point (12 atoms, 480 k-points): 17 s on 16 vCPUs (AMD EPYC).", "Together these used 18 vCPU-minutes."]}}